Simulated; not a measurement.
{"formula": "Y2RhIrGa2", "space_group": "Pmc2_1", "property": "electric field gradients and quadrupole couplings", "method": {"name": "r²SCAN", "program": "dft", "known_error": "These runs use's own PAW data, which differ from the ground state's."}, "notes": ["The gradients are for atoms at rest. Vzz is the tensor's principal value of largest size. A coupling is the size of eQVzz/h, for the isotope's tabulated quadrupole moment Q (Stone, IAEA, INDC(NDS)-0833, 2021). A site's number counts its element's sites in the structure's order.", "Spin–orbit coupling is left out, which can move the gradients at and beside Ir. In our tests it moved some heavy elements' by next to nothing, and Bi's in Bi₂Se₃ by over half.", "At Y1, Y2, Rh, Ga1 and Ga2, a coarser mesh of k-points may change the gradient by up to a quarter, or by 0.04 × 10²¹ V/m² where it is small."], "structure": {"cell": {"a": 4.467, "b": 7.214, "c": 7.065}, "sites": [["Y", "2a", 0, 0.0561, 0], ["Y", "2b", 0.5, 0.4443, 0.0288], ["Rh", "2a", 0, 0.3154, 0.6745], ["Ir", "2b", 0.5, 0.1832, 0.3503], ["Ga", "2a", 0, 0.3539, 0.3152], ["Ga", "2b", 0.5, 0.1451, 0.71]], "relaxed_in": "r²SCAN", "starting_structure": "a guess, made by putting other elements into another crystal's structure, and relaxing or resizing it with learned potentials"}, "values": {"sites": {"Y1": {"Vzz_1e21_V_per_m2": 2.15, "asymmetry": 0.15}, "Y2": {"Vzz_1e21_V_per_m2": -5.32, "asymmetry": 0.58}, "Rh": {"Vzz_1e21_V_per_m2": 5.24, "asymmetry": 0.03}, "Ir": {"Vzz_1e21_V_per_m2": 10.9, "asymmetry": 0.23, "Vzz_axis": "towards a neighbouring Ga", "isotope": "191Ir", "quadrupole_coupling_size_MHz": 216, "highest_NQR_line_MHz": 109}, "Ga1": {"Vzz_1e21_V_per_m2": 6.49, "asymmetry": 0.24, "isotope": "69Ga", "quadrupole_coupling_size_MHz": 26.8, "highest_NQR_line_MHz": 13.5}, "Ga2": {"Vzz_1e21_V_per_m2": 5.65, "asymmetry": 0.47, "isotope": "69Ga", "quadrupole_coupling_size_MHz": 23.4, "highest_NQR_line_MHz": 12.1}}}, "ground_state": {"method": "r²SCAN", "program": "dft", "energy_above_hull_meV_per_atom": 0, "magnetic_order": "none"}, "notes_on_the_results": {"notes": ["By Löwdin's projections in the DFT code, Ir's d orbitals hold 8.10 electrons, and dxy + dx²−y² − (dxz + dyz)/2 − dz² is +0.04, with z along the axis of Vzz. These counts move charge from anions to cations, so they compare only between sites with like neighbours, and to about 0.03 electron. A positive imbalance makes Vzz more positive, but uneven p orbitals, which aren't counted, often outweigh it.", "The gradient at Ir is less sure than the known error says."]}, "run_times": {"this_property": ["r²SCAN single point with electric field gradients (12 atoms, 840 k-points): 4.3 min on 4 vCPUs (Intel Xeon).", "r²SCAN single point with electric field gradients on a coarser k-mesh as a check (12 atoms, 400 k-points): 45 s on 4 vCPUs (Intel Xeon).", "r²SCAN single point (12 atoms, 400 k-points): 27 s on 16 vCPUs (AMD EPYC).", "Together these used 28 vCPU-minutes."]}}